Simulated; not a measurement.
{"formula": "ScAg3Zn8", "space_group": "P3m1", "property": "relaxed structure and formation energy", "method": {"name": "r²SCAN", "program": "dft", "known_error": "On alloys and other crystals with few anions or none in our tests, it missed measured formation enthalpies by 0.05 eV per atom and volumes by 1.5% on average. Its competing phases and elements may have used any of our builds. Put on one zero, their energies agreed within 0.13 meV per atom in nine of ten, but about one magnetic run in fifty ended in another state."}, "notes": ["A learned potential took the relaxation's first steps, and DFT finished it. No distortion of lower symmetry was looked for, except any that an order of spins or orbitals brings, so the crystal may be unstable against one.", "The hull is built from a list of measured and predicted phases of these elements, in the same method. Most of those were relaxed by a learned potential and then loosely by DFT, which in a few left the potential's cell as it was.", "In our tests the cohesive energies of 22 transition metals missed by 0.4 eV per atom on average, and a compound carries its elements' errors in proportion.", "The states at the Fermi level are averaged over about 0.1 eV.", "A label such as Ag1 counts that element's sites, in the structure's order.", "The formation energy is relative to hcp Sc (ferromagnetic in r²SCAN, unlike the real metal; the moments lower that metal by about 40 meV per Sc atom), fcc Ag and hcp Zn.", "Our list of phases has no other structure of this formula, so none was compared."], "structure": {"cell": {"a": 5.033, "c": 8.436}, "sites": [["Sc", "1a", 0, 0, 0], ["Ag", "1a", 0, 0, 0.3661], ["Ag", "1b", "1/3", "2/3", 0.4996], ["Ag", "1b", "1/3", "2/3", 0.8793], ["Zn", "1c", "2/3", "1/3", 0.4436], ["Zn", "1c", "2/3", "1/3", 0.9401], ["Zn", "3d", 0.4978, 0.5022, 0.1949], ["Zn", "3d", 0.8367, 0.1633, 0.6886]], "relaxed_in": "r²SCAN", "before_relaxation": {"source": "a calculated one, made by putting other elements into a structure from the Materials Project or the Crystallography Open Database and relaxing it with the learned potential PET-OMat", "space_group": "P3m1", "cell": {"a": 5.131, "c": 8.475}, "sites": [["Sc", "1a", 0, 0, 0], ["Ag", "1a", 0, 0, 0.3646], ["Ag", "1b", "1/3", "2/3", 0.5027], ["Ag", "1b", "1/3", "2/3", 0.8798], ["Zn", "1c", "2/3", "1/3", 0.445], ["Zn", "1c", "2/3", "1/3", 0.9408], ["Zn", "3d", 0.4973, 0.5027, 0.1947], ["Zn", "3d", 0.8373, 0.1627, 0.6898]]}}, "values": {"formation_energy_eV_per_atom": -0.135, "energy_above_hull_meV_per_atom": 32, "cohesive_energy_eV_per_atom": 2.17, "band_gap_eV": 0.0, "states_at_fermi_level_per_eV_per_atom": 0.35, "unenhanced_sommerfeld_coefficient_mJ_per_K2_per_mol_of_atoms": 0.84, "density_g_per_cm3": 8.0, "volume_Å3_per_atom": 15.42, "magnetic_order": "none", "dimensions_of_bonding": 3, "is_polar": true, "nearest_neighbours_Å": {"Zn–Zn": 2.46, "Ag–Zn": 2.9, "Sc–Zn": 2.95}, "neighbours": {"Sc": "12 Zn (3 at 2.95, 3 at 2.99 and 6 at 3.01 Å) and 4 Ag (3 at 3.08 and 1 at 3.09 Å)", "Ag1": "12 Zn (6 at 2.90, 3 at 2.98 and 3 at 3.07 Å), 1 Sc at 3.09 Å and 3 Ag at 3.12 Å", "Ag2": "12 Zn (6 at 2.94 and 6 at 2.98 Å) and 4 Ag (3 at 3.12 and 1 at 3.20 Å)", "Ag3": "12 Zn (3 at 2.95, 6 at 2.99 and 3 at 3.02 Å), 3 Sc at 3.08 Å and 1 Ag at 3.20 Å", "Zn1": "6 Zn (3 at 2.54 and 3 at 2.56 Å) and 6 Ag (3 at 2.94 and 3 at 2.98 Å) [icosahedron]", "Zn2": "6 Zn (3 at 2.59 and 3 at 2.61 Å), 3 Sc at 2.95 Å and 3 Ag at 2.95 Å [icosahedron]", "Zn3": "6 Zn at 2.48 to 2.61 Å, 4 Ag (2 at 2.90, 1 at 2.94 and 1 at 3.02 Å) and 2 Sc at 3.01 Å [icosahedron]", "Zn4": "6 Zn at 2.46 to 2.59 Å, 5 Ag (2 at 2.98, 2 at 2.99 and 1 at 3.07 Å) and 1 Sc at 2.99 Å [icosahedron]"}, "lowest_mixture_of_other_formulas": [{"formula": "Sc3Zn17", "space_group": "Im-3", "share_of_atoms": 0.392, "formation_energy_eV_per_atom": -0.263, "structure_is_from": "the Materials Project"}, {"formula": "Ag2Zn", "space_group": "P-62m", "share_of_atoms": 0.375, "formation_energy_eV_per_atom": -0.038, "structure_is_from": "Alexandria"}, {"formula": "Sc2Zn17", "space_group": "R-3m", "share_of_atoms": 0.233, "formation_energy_eV_per_atom": -0.212, "structure_is_by_analogy": true}], "energy_above_that_mixture_meV_per_atom": 32}, "notes_on_the_results": {"notes": ["No lower state came from starting with parallel or opposed spins."]}, "run_times": {"relaxation_and_ground_state": ["The learned potential PET-MAD, first guess at the structure, which DFT may not use (12 atoms): 10 s on 4 vCPUs (AMD EPYC).", "r²SCAN single point, 7 runs (12 atoms): from 13 s (240 k-points, light settings) to 37 s (576 k-points) on 4 vCPUs (AMD EPYC), summing to 2.7 min.", "r²SCAN single point, 3 runs (24 atoms, spin-polarised, light settings): from 29 s to 37 s (both of those: 144 k-points) on 16 vCPUs (AMD EPYC), summing to 98 s.", "r²SCAN relaxation (12 atoms, 243 k-points, 5 steps): 14 s on 16 vCPUs (AMD EPYC).", "r²SCAN single point with band energies (12 atoms, 288 k-points, bands at 173 k-points): 17 s on 16 vCPUs (AMD EPYC).", "Together these used 46 vCPU-minutes."]}}